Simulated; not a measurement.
{"formula": "C9H14Br5Cu2N", "space_group": "P-1", "property": "refractive index and optical absorption", "method": {"name": "r²SCAN+rVV10 by independent particles, moved to HSE06's gap, without excitons, local fields, phonons or spin–orbit coupling", "program": "dft", "known_error": "We have no test on magnets, and in our tests on 54 other crystals with direct gaps over 1.2 eV, it missed the refractive index measured below the gap by 3% on average."}, "notes": ["The onsets share the error of HSE06's gap. In our tests on 44 magnetic insulators of 3d metals, HSE06 missed the measured gap, mostly an edge of absorption, by 0.7 eV on average, and was usually too wide.", "Coordinates of k are in the reciprocal axes of the conventional cell.", "The remaining notes are on the crystal's structure and ground state.", "r²SCAN binds monovalent Cu in halides too weakly against divalent Cu and the metal, by 0.3 to 0.5 eV for each Cu atom in our tests against measurement. So it makes the real CuCl, CuBr and CuI unstable, and halides with less Cu too stable.", "Without a U, the gap in r²SCAN+rVV10 of a compound with moments on an open d shell can be several times too narrow.", "r²SCAN+rVV10 can choose the wrong magnetic order, or give one to a crystal that really has none."], "caution": "Some of these results are doubtful; see the notes after them.", "structure": {"cell": {"a": 6.332, "b": 11.656, "c": 12.135, "alpha": 108.37, "beta": 100.43, "gamma": 102.5}, "sites": [["N", "2i", 0.0232, 0.3676, 0.2142], ["H", "2i", 0.1005, 0.477, 0.1085], ["H", "2i", 0.1173, 0.4962, 0.8215], ["H", "2i", 0.1179, 0.1961, 0.3052], ["H", "2i", 0.144, 0.3091, 0.0001], ["H", "2i", 0.1413, 0.5425, 0.3612], ["H", "2i", 0.133, 0.7203, 0.6793], ["H", "2i", 0.1735, 0.637, 0.9495], ["H", "2i", 0.2456, 0.4194, 0.3867], ["H", "2i", 0.2371, 0.5986, 0.7063], ["H", "2i", 0.2576, 0.0196, 0.2132], ["H", "2i", 0.2882, 0.1351, 0.912], ["H", "2i", 0.3077, 0.7499, 0.8248], ["H", "2i", 0.3498, 0.4941, 0.2909], ["H", "2i", 0.3367, -0.0162, 0.0149], ["Cu", "2i", 0.1464, 0.8892, 0.4423], ["Cu", "2i", 0.459, 0.2574, 0.6658], ["C", "2i", 0.0467, 0.5678, 0.8692], ["C", "2i", 0.1129, 0.2616, 0.1566], ["C", "2i", 0.1506, 0.1824, 0.218], ["C", "2i", 0.1655, 0.2465, 0.0477], ["C", "2i", 0.1791, 0.6797, 0.746], ["C", "2i", 0.2047, 0.4636, 0.3222], ["C", "2i", 0.2328, 0.083, 0.1666], ["C", "2i", 0.2497, 0.147, 0.9977], ["C", "2i", 0.2798, 0.0643, 0.0559], ["Br", "2i", 0.138, 0.0259, 0.6416], ["Br", "2i", 0.1677, 0.3256, 0.5684], ["Br", "2i", 0.2087, 0.7922, 0.2484], ["Br", "2i", 0.4622, 0.3842, 0.8625], ["Br", "2i", 0.4665, 0.8361, 0.5296]], "relaxed_in": "r²SCAN+rVV10", "starting_structure": "a measured one from the Crystallography Open Database"}, "values": {"refractive_index_at_long_wavelengths": 1.97, "electronic_permittivity": 3.92, "refractive_index_at_589_nm": 1.67, "refractive_index_at_589_nm_by_polarisation": {"at 31° from a": 1.05, "at 40° from b": 1.73, "at 27° from c": 2.23}, "birefringence_at_long_wavelengths": 0.569, "birefringence_at_589_nm": 1.178, "abbe_number": null, "onset_of_direct_absorption_at_1_per_μm_eV": 1.99, "onset_above_band_gap_eV": 0.02, "onset_of_direct_absorption_at_10_per_μm_eV": 1.99, "direct_absorption_at_589_nm_per_μm": 8.4, "efficiency_of_an_ideal_solar_cell_0.5_μm_thick_by_direct_absorption_percent": 20.8}, "ground_state": {"method": "r²SCAN+rVV10", "program": "dft", "energy_above_hull_meV_per_atom": 123, "magnetic_order": "antiferromagnetic"}, "notes_on_the_results": {"notes": ["Every transition is moved up by 1.21 eV, which makes the least direct gap 1.99 eV, as in HSE06. That is also its band gap, to within 0.02 eV.", "The transition across r²SCAN+rVV10's least direct gap, at the zone-boundary point k = (0, 0.5, 0), is weak: its Kane energy 2|p|²/m is 0.11 eV, as a mean over polarisations. No transition at that point up to 3.0 eV higher has a mean Kane energy of 1 eV. But absorption is strong just above that gap, so the transition across the least direct gap doesn't describe the edge.", "Some polarisation reaches 1 per μm at 1.99 eV, and at 2.86 eV all of them do, a spread of 0.87 eV. The first polarisation lies at 43° from a and the last at 32° from b, 81° apart. In between, the strongest absorption falls back to 0.04 per μm, at 2.16 eV.", "Up to 9 eV, the mean ε₂, smoothed by 0.1 eV, has 5 peaks, of which the lowest in energy and the most prominent are 3.5 at 2.3 eV, 1.4 at 4.0 eV, 3.7 at 6.7 eV and 2.9 at 8.9 eV.", "Light of 589 nm lies above the direct gap, so the index there is the real part of a complex one, which we haven't tested and which can change fast with the wavelength. The mean index doesn't rise from 656 nm to 486, where it is 2.39 and 1.95, so it has no Abbe number.", "The mean indices, the absorption, its onsets and the efficiency are from n and k averaged over the three principal polarisations, whose permittivities are the eigenvalues of the complex tensor. The electronic permittivity is the mean of those eigenvalues in the static limit, and so needn't be the mean index squared. At 589 nm the three polarisations have indices of 1.07, 1.73 and 2.22, and coefficients 4πk/λ of 24, 0.04 and 0.67 per μm. The principal polarisations aren't all linear here, so their indices differ from those of linear ones, which give the birefringence. The onsets that are given for single polarisations are for linear ones, which needn't be these. Where the polarisations differ much, a real film or powder can be far from their mean, depending on its grains' size and orientation. Strong transitions at lower photon energies push at least one polarisation's ε₁ near or below zero there. Local fields and those transitions' lifetimes would move and weaken that resonance, so the values at this wavelength are only rough.", "Sunlight (AM1.5G) offers 15.3 mA/cm² above the band gap of 1.97 eV, of which a film 500 nm thick on a mirror, with no reflection at its front, absorbs 13.6. With only the radiative loss of a perfect absorber with that gap, a film's efficiency would be 20.8%. That is as uncertain as the absorption near the edge.", "The shift exceeds the gap that it corrects, so the strength of the absorption near the edge is uncertain. Where that absorption is strong, the index is uncertain too, even at long wavelengths. In a magnet one shift for all transitions is crude, and those within an ion's own shell, which colour many such crystals, are missing. Local fields would lower the index and the absorption most for light polarised perpendicular to its chains.", "The remaining notes are on the crystal's structure and ground state.", "Its volume ends 5% smaller than in the measured structure from which it began. The calculation leaves out thermal and zero-point expansion."]}, "run_times": {"this_property": ["HSE06 single point with band energies (62 atoms, 12 k-points, bands at 8 k-points, spin-polarised): 1.9 min on 32 vCPUs (AMD EPYC).", "r²SCAN+rVV10 single point with independent-particle optics (62 atoms, 54 k-points, 303 bands, k·p interpolation between the k-points, spin-polarised): 8.4 min on 16 vCPUs (AMD EPYC).", "r²SCAN+rVV10 single point with independent-particle optics (62 atoms, 54 k-points, 1 k-point for the optics, 78 empty bands, spin-polarised): 5.1 min on 16 vCPUs (AMD EPYC).", "Together these used 4.6 vCPU-hours."]}}